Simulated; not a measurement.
{"material": "amorphous SiO₂/largely crystalline HfO₂ with an oxide layer of 50% Ba and 50% La", "family": "dipole layers between amorphous silica and largely crystalline hafnia", "design": {"dopant": "Ba", "codopant": "La", "share": 50}, "added_cations_1e14_per_cm2": {"Ba": 3.63, "La": 3.63}, "method": "Learned potentials made this structure. NEP89 quenched the two films, and PET-MAD relaxed them, and then, with every mass set to 25 u, melted the middle of the stack at 5000 K, held it at 3200 K for 4.5 ps, cooled it to 1400 K in 9 ps and then to 100 K, and relaxed it. r²SCAN at 500 eV (PAW, Γ point, dipole correction) then relaxed it for up to 12 steps, towards 0.12 eV/Å. Atoms tagged 0 stayed where the potentials put them, and those tagged 2 moved as one body. The undoped stacks' and crystalline oxides' values were calculated beforehand in the DFT code, with the same PAW files. A threshold shift is the vacuum step of a blank, which is the same stack with a layer of HfO₂, less this stack's.", "check_against_measurements": "This method missed its check: for six elements, differences between mean shifts were 0.32 V off, where 0.25 was allowed and predicting no change gives 0.44. That supports a large change's direction, and not its size. The other quantities are unchecked. No measured shift was compared for Ba.", "limits": "There is no silicon channel, gate metal or fixed charge, and the layer was put at the interface by hand. The potentials have no explicit long-range electrostatics. PET-MAD's energies favour large dipoles more than r²SCAN's do, so it probably exaggerates differences between layers. The slab's free faces can set its gap. The melt's height is fixed by an assumed volume for each oxide, which the added thickness mostly repeats.", "note": "This is one small glass. Its step scatters from glass to glass by 0.6 to 1.2 V, depending on the layer, so only the mean of many is a prediction. A state's shares are as the DFT code divides it among the atoms, and another division would give other shares.", "zero_of_the_shifts": "The blank only adds HfO₂ to HfO₂, which should shift nothing, yet its vacuum step lies 0.26 ± 0.05 V from that of the stack with no layer, for an unknown cause. So the zero of these shifts is unsure by about that much, and those from the blank were mostly more negative than the measured ones.", "threshold_shift_of_all_cells_V": {"mean": -1.017, "standard_error": 0.071, "cells": 128, "mean_from_the_stack_with_no_layer": -0.752}, "r2SCAN": {"vacuum_step_hafnia_less_silica_eV": -0.348, "slab_gap_eV": 3.723, "highest_filled_state_shares": {"Si": 0.0, "O": 0.88, "Hf": 0.0, "Ba": 0.06, "La": 0.05}, "lowest_empty_state_shares": {"Si": 0.04, "O": 0.59, "Hf": 0.11, "Ba": 0.17, "La": 0.08}, "threshold_shift_V": -1.179, "largest_force_left_eV_per_angstrom": 0.237, "dopants": {"Ba": {"effective_coordination_number": 4.03, "oxygen_bond_angstrom": 2.596, "share_of_its_oxygens_on_Si": 0.23, "share_of_its_oxygens_on_Hf": 0.54}, "La": {"effective_coordination_number": 5.64, "oxygen_bond_angstrom": 2.416, "share_of_its_oxygens_on_Si": 0.17, "share_of_its_oxygens_on_Hf": 0.67}}, "Si_O_Si_bridges": 46, "oxygens_on_one_Si": 4, "O_O_bonds": 0}, "structure_from_the_learned_potentials": {"cell_angstrom": [10.5, 10.5, 30.0], "elements": "Si O O O O O O O O O Si O Si O O Si Si Si O O O O Si O O O O O Si O O Si O O O Si Si O O O O O O O O Si O Si O O Si Si Si O Si Si Si Si O O Si O O Si O O O Si O O Si O O O Hf Hf Hf O O Hf Hf O O O O Hf O O O Hf O O Hf O O O Hf O O Hf Hf Hf O Hf O O O O Hf O Hf O O O Hf Hf O O O O Hf O Hf O Hf O O O O Hf O O O O O O O Hf O O O O Hf Hf Ba La La O O O Ba La La O Ba O O O O Ba O O", "tags": "101111111000101100001001001001001111110001001000101111111000110011000111211211111111222211121212121221211221222221112122212122121222112111211222111111111111111111", "positions_angstrom": [[6.881, 4.177, 11.553], [1.604, 3.578, 8.839], [9.137, 1.659, 9.666], [10.485, 3.492, 10.985], [7.723, 5.43, 12.162], [8.138, 9.827, 10.202], [6.939, 10.438, 12.673], [6.178, 4.623, 10.162], [5.608, 9.26, 10.721], [5.848, 6.997, 9.202], [1.526, 3.075, 7.306], [8.261, 9.441, 5.575], [9.355, 2.346, 11.079], [1.726, 1.472, 7.241], [9.906, 6.812, 12.17], [0.622, 7.839, 11.819], [8.939, 3.014, 6.221], [4.393, 4.19, 7.248], [9.164, 0.213, 7.698], [5.529, 4.785, 6.19], [4.069, 0.833, 10.847], [5.599, 0.946, 6.404], [9.341, 0.075, 6.08], [0.257, 9.275, 12.544], [7.541, 5.536, 7.759], [2.897, 3.779, 6.642], [6.491, 2.181, 14.622], [0.413, 10.182, 5.818], [8.28, 0.438, 9.018], [2.079, 7.356, 12.285], [4.138, 5.215, 8.481], [7.196, 8.347, 6.207], [1.77, 5.304, 10.81], [7.539, 8.032, 12.029], [0.943, 0.148, 10.354], [0.65, 0.234, 11.951], [1.525, 9.293, 9.638], [2.766, 5.043, 13.304], [1.435, 9.415, 8.058], [3.192, 10.084, 6.17], [8.231, 4.339, 5.518], [2.55, 2.861, 11.233], [5.116, 2.912, 7.944], [6.744, 0.899, 8.733], [8.426, 6.721, 9.93], [7.1, 5.345, 6.2], [7.702, 2.66, 7.245], [7.386, 6.855, 8.703], [3.03, 9.049, 10.178], [7.171, 6.848, 5.519], [1.488, 3.781, 10.423], [5.009, 5.715, 9.769], [3.231, 1.622, 11.992], [7.964, 2.977, 11.535], [4.36, 9.966, 10.005], [8.386, 6.76, 11.544], [7.07, 9.491, 11.425], [1.708, 10.411, 6.802], [7.702, 8.119, 7.736], [9.097, 1.572, 5.429], [5.305, 2.936, 13.837], [4.877, 4.099, 14.839], [4.488, 10.1, 8.399], [6.295, 1.896, 7.542], [0.615, 8.089, 10.212], [4.112, 1.881, 13.34], [5.653, 8.899, 6.225], [4.717, 10.113, 6.79], [10.487, 3.394, 6.732], [5.684, 3.66, 12.445], [2.779, 5.88, 11.976], [4.176, 6.095, 11.106], [4.705, 6.028, 24.57], [4.071, 4.598, 19.513], [5.437, 6.0, 18.985], [6.144, 9.531, 23.044], [10.304, 2.498, 19.316], [5.401, 5.902, 16.999], [1.174, 0.968, 18.772], [7.7, 0.776, 20.396], [2.505, 8.039, 20.412], [3.795, 0.874, 18.762], [6.388, 2.57, 20.935], [6.822, 7.61, 18.824], [2.263, 6.03, 24.519], [0.894, 2.53, 23.039], [9.956, 9.53, 24.57], [5.029, 0.781, 22.753], [3.686, 9.602, 20.667], [5.052, 2.56, 19.201], [9.145, 0.892, 18.734], [10.278, 7.78, 22.756], [1.545, 8.279, 16.655], [5.03, 7.779, 22.757], [9.243, 4.207, 18.788], [10.279, 4.281, 22.754], [10.36, 9.675, 18.976], [2.263, 2.531, 24.512], [6.56, 4.156, 18.851], [8.81, 4.279, 24.148], [6.147, 2.53, 23.049], [7.813, 4.261, 20.465], [9.956, 6.03, 24.57], [7.984, 7.759, 20.461], [4.011, 7.361, 19.298], [5.029, 4.279, 22.756], [2.305, 0.778, 22.557], [9.013, 5.94, 20.681], [0.895, 6.031, 23.044], [2.264, 9.534, 24.517], [3.557, 4.278, 24.145], [7.514, 2.533, 24.526], [7.557, 4.276, 22.563], [6.422, 1.031, 18.848], [2.467, 4.106, 20.501], [0.037, 5.81, 19.115], [7.557, 0.785, 22.564], [3.622, 2.428, 20.703], [7.556, 7.78, 22.562], [4.704, 9.529, 24.568], [3.557, 0.778, 24.142], [1.43, 6.068, 20.7], [6.144, 6.029, 23.046], [6.438, 5.98, 20.884], [3.558, 7.778, 24.146], [7.514, 9.533, 24.517], [6.478, 9.535, 20.832], [2.307, 4.282, 22.558], [1.064, 9.61, 20.88], [8.809, 7.779, 24.146], [9.958, 2.529, 24.568], [10.278, 0.779, 22.752], [9.581, 7.692, 18.978], [1.257, 4.0, 18.931], [4.705, 2.527, 24.571], [1.71, 3.373, 15.831], [10.317, 9.278, 16.844], [2.518, 0.726, 20.396], [7.514, 6.031, 24.519], [8.915, 2.512, 20.752], [8.943, 9.586, 20.487], [2.307, 7.78, 22.562], [0.894, 9.53, 23.042], [8.81, 0.78, 24.147], [8.145, 0.346, 14.832], [3.155, 5.138, 15.938], [2.645, 1.556, 16.766], [9.924, 1.28, 12.214], [2.971, 9.667, 16.204], [8.426, 5.154, 15.595], [0.096, 4.868, 14.349], [6.737, 3.977, 16.391], [5.198, 9.5, 18.684], [1.746, 8.74, 18.683], [8.105, 7.498, 16.568], [6.471, 9.335, 15.875], [1.096, 2.454, 20.942], [1.855, 7.018, 15.187], [4.436, 2.951, 17.315], [4.669, 9.287, 14.28], [1.098, 6.42, 17.586], [2.034, 0.702, 12.649]]}, "structure_after_r2SCAN": {"cell_angstrom": [10.5, 10.5, 30.0], "elements": "Si O O O O O O O O O Si O Si O O Si Si Si O O O O Si O O O O O Si O O Si O O O Si Si O O O O O O O O Si O Si O O Si Si Si O Si Si Si Si O O Si O O Si O O O Si O O Si O O O Hf Hf Hf O O Hf Hf O O O O Hf O O O Hf O O Hf O O O Hf O O Hf Hf Hf O Hf O O O O Hf O Hf O O O Hf Hf O O O O Hf O Hf O Hf O O O O Hf O O O O O O O Hf O O O O Hf Hf Ba La La O O O Ba La La O Ba O O O O Ba O O", "tags": "101111111000101100001001001001001111110001001000101111111000110011000111211211111111222211121212121221211221222221112122212122121222112111211222111111111111111111", "positions_angstrom": [[6.864, 4.168, 11.491], [1.604, 3.578, 8.839], [9.13, 1.661, 9.66], [10.458, 3.529, 10.928], [7.626, 5.456, 12.142], [8.147, 9.793, 10.159], [7.043, 10.548, 12.596], [6.193, 4.631, 10.091], [5.613, 9.292, 10.718], [5.848, 6.997, 9.202], [1.526, 3.075, 7.306], [8.261, 9.441, 5.575], [9.36, 2.365, 11.067], [1.726, 1.472, 7.241], [9.861, 6.833, 12.149], [0.573, 7.856, 11.776], [8.939, 3.014, 6.221], [4.393, 4.19, 7.248], [9.164, 0.213, 7.698], [5.529, 4.785, 6.19], [4.048, 0.854, 10.849], [5.599, 0.946, 6.404], [9.341, 0.075, 6.08], [0.234, 9.281, 12.523], [7.541, 5.536, 7.759], [2.897, 3.779, 6.642], [6.413, 2.373, 14.592], [0.413, 10.182, 5.818], [8.28, 0.438, 9.018], [2.045, 7.397, 12.232], [4.138, 5.215, 8.481], [7.196, 8.347, 6.207], [1.752, 5.342, 10.726], [7.512, 8.059, 12.021], [0.947, 0.156, 10.348], [0.637, 0.245, 11.942], [1.525, 9.3, 9.637], [2.673, 5.119, 13.242], [1.435, 9.415, 8.058], [3.192, 10.084, 6.17], [8.231, 4.339, 5.518], [2.503, 2.872, 11.232], [5.116, 2.912, 7.944], [6.744, 0.899, 8.733], [8.421, 6.718, 9.927], [7.1, 5.345, 6.2], [7.702, 2.66, 7.245], [7.386, 6.855, 8.703], [3.03, 9.054, 10.176], [7.171, 6.848, 5.519], [1.463, 3.802, 10.414], [5.012, 5.717, 9.757], [3.208, 1.646, 11.992], [7.982, 3.016, 11.512], [4.359, 9.983, 10.014], [8.33, 6.773, 11.539], [7.08, 9.532, 11.412], [1.708, 10.411, 6.802], [7.702, 8.119, 7.736], [9.097, 1.572, 5.429], [5.245, 3.047, 13.732], [4.882, 4.35, 14.562], [4.488, 10.1, 8.399], [6.295, 1.896, 7.542], [0.589, 8.099, 10.174], [4.021, 1.986, 13.356], [5.653, 8.899, 6.225], [4.717, 10.113, 6.79], [10.487, 3.394, 6.732], [5.629, 3.558, 12.259], [2.732, 5.918, 11.9], [4.163, 6.104, 11.083], [4.168, 6.418, 24.275], [3.475, 4.979, 19.112], [4.913, 6.379, 18.704], [5.607, 9.922, 22.748], [9.773, 2.879, 19.005], [5.092, 6.205, 16.723], [0.666, 1.295, 18.514], [7.139, 1.157, 20.093], [2.035, 8.4, 20.163], [3.284, 1.287, 18.509], [5.848, 2.93, 20.649], [6.254, 7.989, 18.554], [1.727, 6.42, 24.224], [0.357, 2.921, 22.743], [9.419, 9.92, 24.274], [4.492, 1.171, 22.457], [3.151, 9.988, 20.337], [4.507, 2.94, 18.93], [8.627, 1.268, 18.399], [9.741, 8.171, 22.46], [1.033, 8.509, 16.483], [4.494, 8.169, 22.461], [8.66, 4.586, 18.459], [9.743, 4.671, 22.459], [9.827, 10.04, 18.728], [1.727, 2.921, 24.216], [6.001, 4.524, 18.643], [8.273, 4.669, 23.852], [5.61, 2.92, 22.753], [7.284, 4.643, 20.196], [9.419, 6.42, 24.274], [7.404, 8.209, 20.175], [3.464, 7.725, 18.94], [4.493, 4.669, 22.46], [1.768, 1.168, 22.261], [8.466, 6.331, 20.336], [0.358, 6.421, 22.748], [1.727, 9.924, 24.221], [3.02, 4.668, 23.849], [6.978, 2.923, 24.23], [7.021, 4.666, 22.268], [5.918, 1.451, 18.517], [1.898, 4.523, 20.18], [-0.577, 6.226, 18.787], [7.02, 1.176, 22.268], [3.081, 2.86, 20.431], [7.02, 8.17, 22.267], [4.168, 9.919, 24.272], [3.021, 1.168, 23.846], [0.886, 6.456, 20.386], [5.607, 6.419, 22.75], [5.877, 6.362, 20.601], [3.022, 8.169, 23.85], [6.977, 9.924, 24.221], [5.978, 9.919, 20.543], [1.77, 4.672, 22.262], [0.562, 9.981, 20.557], [8.272, 8.17, 23.851], [9.421, 2.919, 24.272], [9.741, 1.17, 22.456], [8.94, 8.129, 18.696], [0.666, 4.454, 18.618], [4.168, 2.918, 24.275], [1.293, 3.575, 15.625], [9.911, 9.713, 16.511], [2.019, 1.122, 20.133], [6.978, 6.421, 24.223], [8.388, 2.892, 20.431], [8.434, 10.018, 20.223], [1.77, 8.17, 22.266], [0.358, 9.92, 22.747], [8.273, 1.17, 23.851], [7.755, 0.397, 14.955], [3.057, 5.181, 15.67], [2.157, 1.758, 16.503], [9.944, 1.311, 12.192], [2.556, 9.88, 16.248], [7.982, 5.434, 15.407], [-0.22, 5.307, 14.588], [6.514, 4.144, 16.317], [4.692, 9.864, 18.136], [1.044, 8.741, 18.457], [7.554, 7.694, 16.362], [5.75, 9.586, 15.984], [0.555, 2.869, 20.625], [2.037, 7.344, 15.204], [4.001, 3.262, 16.972], [3.934, 8.972, 14.328], [-0.101, 6.75, 16.905], [2.037, 0.674, 12.648]]}, "run_times": ["melt and quench of 2 cells with the learned potential PET-MAD, 64 runs (162 atoms): 1,986 to 5,332 s each on 4 vCPUs (AMD EPYC, Intel Xeon).", "r²SCAN relaxation, 128 runs (162 atoms): 138 to 1,000 s each on 16 vCPUs (AMD EPYC, Intel Xeon).", "HSE06 single point, 4 runs (162 atoms): 457 to 751 s each on 16 vCPUs (AMD EPYC)."]}